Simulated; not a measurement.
{"formula": "Ta10W", "space_group": "C2/m", "property": "surface energy and work function", "of": {"face": "(4 0 -3)", "termination": "Ta10W, with Ta10W at 2.32 Å beneath it as cut"}, "method": {"name": "r²SCAN on a slab", "program": "dft", "known_error": "In our r²SCAN tests, work functions were 0.2 eV too low on average and up to 0.7 (37 faces of 16 crystals), and five elements' mean surface energies within 21% of measurement; compounds' are untested."}, "notes": ["The surface stress is rough: in our test on one face of a metal, it went from 0.8 to 1.9 N/m with the mesh and the thickness.", "The cut breaks 42.7 Ta–Ta (2.80 to 3.31 Å) and 9.5 Ta–W (2.80 to 3.31 Å) bonds per nm², for the two new faces together.", "The slab is bare and stoichiometric. A learned potential (PET-OMat) chose its cut and starting positions, from which r²SCAN relaxed it. A reconstruction may have been missed, and no other thickness was tried.", "The values leave out spin–orbit coupling."], "structure": {"cell": {"a": 13.58, "b": 4.657, "c": 7.156, "beta": 120}, "sites": [["Ta", "4i", 0.0892, 0, 0.4467], ["Ta", "4i", 0.18, 0, 0.9099], ["Ta", "4i", 0.274, 0, 0.3669], ["Ta", "4i", 0.3667, 0, 0.8225], ["Ta", "4i", 0.4534, 0, 0.2754], ["W", "2a", 0, 0, 0]], "relaxed_in": "r²SCAN", "starting_structure": "a guess, made by putting other elements into another crystal's structure, and relaxing or resizing it with learned potentials", "slab": {"atoms": 55, "thickness_A": 11.6, "surface_cell": {"a": 4.66, "b": 18.27, "gamma": 82.7}}}, "values": {"surface_energy_J_per_m2": 2.65, "work_function_eV": 4.84, "tensile_surface_stress_averaged_over_directions_N_per_m": 2.9, "outer_atoms_move_out_from_slab_middle_A": {"Ta": -0.09, "W": -0.2}}, "ground_state": {"method": "r²SCAN", "program": "dft", "energy_above_hull_meV_per_atom": 13, "magnetic_order": "none"}, "run_times": {"this_property": ["The learned potential PET-OMat, first guess at the structure, which DFT may not use (11 atoms): 8 s on 4 vCPUs (Intel Xeon).", "The learned potential PET-OMat, screening and relaxations of candidate slabs, 3 runs (at most 112 atoms): from 21 s (1 face) to 3.3 min (20 faces) on 16 vCPUs, summing to 4.2 min.", "r²SCAN relaxation in a fixed cell, 3 runs (55 atoms, cell with vacuum): from 57 s (16 k-points, 5 steps) to 85 s (20 k-points, 4 steps) on 16 vCPUs, summing to 3.4 min.", "r²SCAN single point, 6 runs: from 29 s (11 atoms, 1,008 k-points) to 2.1 min (11 atoms, 1,120 k-points) on 16 vCPUs, summing to 8.6 min.", "Together these used 4.3 vCPU-hours.", "These runs were for 3 cuts of its faces together."]}}